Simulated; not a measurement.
{"formula": "YGa2", "space_group": "P6/mmm", "property": "relaxed structure and ground state", "method": {"name": "r²SCAN+D4", "program": "dft", "in_general": "The crystal is relaxed with density functional theory in a plane-wave PAW code, using r²SCAN+D4, with spin. That is r²SCAN, a meta-GGA functional, with the D4 correction for dispersion forces. DFT starts from a learned potential's guess (PET-MAD or PET-OMat) where that lies near the starting structure, and from the starting structure too where the guess goes far. A few collinear magnetic orders are tried wherever a moment survives, and the relaxation keeps the starting symmetry unless such an order lowers it. All this is at 0 K, for perfectly ordered crystals, without zero-point energy, spin–orbit coupling or a Hubbard U. D4 adds an attraction between pairs of atoms, whose strength goes by their elements, their numbers of neighbours and their estimated charges, and a term for triples. For many elements the pairs' strength can change abruptly with the number of neighbours, which put steps of up to 40 meV per atom in the energies of their measured crystals as we scaled the cells. Such steps turned up with Be, Na, Mg, K, Ca, Cr, Mn, Fe, Co, Ni, Rb, Sr, Tc, Ru, Pd, In, Sn, Cs, Ba, Eu, Re, Os, Tl and Pb, though seldom with some of them. Smaller ones, of up to about 7 meV per atom, also turned up with some of the other elements, most often Mo and W."}, "structure": {"cell": {"a": 4.164, "c": 4.111}, "sites": [["Y", "1a", 0, 0, 0], ["Ga", "2d", "1/3", "2/3", 0.5]], "relaxed_in": "r²SCAN+D4", "starting_structure": "a measured one from the Crystallography Open Database", "before_relaxation": {"space_group": "P6/mmm", "cell": {"a": 4.217, "c": 4.111}, "sites": [["Y", "1a", 0, 0, 0], ["Ga", "2d", "1/3", "2/3", 0.5]]}}, "values": {"volume_Å3_per_atom": 20.57, "density_g_per_cm3": 6.14, "formation_energy_eV_per_atom": -0.778, "band_gap_eV": 0.0, "magnetic_order": "none"}, "measured": ["Measured at an unlisted temperature: a = 4.217 Å and c = 4.111 Å (Yatsenko et al., Journal of the Less-Common Metals 64, 185, 1979; COD 1523117). The relaxed volume is 2.5% smaller."], "notes_on_the_results": {"notes": ["Relaxed YGa₂: space group P6/mmm, 3 atoms in the primitive cell, 20.57 Å³ per atom, 6.14 g/cm³", "Neighbours: Y has 12 Ga at 3.16 Å. Ga has 3 Ga at 2.40 Å and 6 Y at 3.16 Å.", "Formation energy: −0.778 eV per atom, from hcp Y (space group P6_3/mmc, ferromagnetic in r²SCAN+D4, unlike the real metal; the moments lower it by about 40 meV per atom) and α-Ga (space group Cmce).", "Magnetism: no moments. No lower state came from starting with parallel spins.", "Band gap (r²SCAN+D4): none, so it is a metal. The density of states at the Fermi level, averaged over about 0.1 eV, is 0.36 per eV per atom."]}, "run_times": {"this_calculation": ["r²SCAN+D4 single point, 4 runs (3 atoms): from 3 s (9×9×9 k-mesh, light settings) to 6 s (6×6×6 k-mesh, spin-polarised) on 4 vCPUs (Intel Xeon), summing to 18 s.", "r²SCAN+D4 relaxation (3 atoms, 9×9×9 k-mesh, 4 steps): 6 s on 4 vCPUs (Intel Xeon).", "r²SCAN+D4 relaxation (3 atoms, 16×16×16 k-mesh, 5 steps): 8 s on 16 vCPUs (Intel Xeon).", "r²SCAN+D4 single point with band energies (3 atoms, 10×10×10 k-mesh, bands at 278 k-points): 7 s on 4 vCPUs (Intel Xeon).", "Together these used 4.2 vCPU-minutes."]}}